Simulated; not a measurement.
{"material": "amorphous SiO₂/largely crystalline HfO₂ with an oxide layer of 75% Ho and 25% Ba", "family": "dipole layers between amorphous silica and largely crystalline hafnia", "design": {"dopant": "Ba", "codopant": "Ho", "share": 75}, "added_cations_1e14_per_cm2": {"Ba": 1.81, "Ho": 5.44}, "method": "Learned potentials made this structure. NEP89 quenched the two films, and PET-MAD relaxed them, and then, with every mass set to 25 u, melted the middle of the stack at 5000 K, held it at 3200 K for 4.5 ps, cooled it to 1400 K in 9 ps and then to 100 K, and relaxed it. r²SCAN in our DFT code at 500 eV (PAW, Γ point, dipole correction) then relaxed it for up to 12 steps, towards 0.12 eV/Å. Atoms tagged 0 stayed where the potentials put them, and those tagged 2 moved as one body. The undoped stacks' and crystalline oxides' values were calculated beforehand in our DFT code, with the same PAW files. A threshold shift is the vacuum step of a blank, which is the same stack with a layer of HfO₂, less this stack's. The learned potential is poor for open 4f shells, so it melted Y in place of Ho, and only the DFT relaxation tells the two apart. There Ho is trivalent, with its 4f electrons held in the core, so their levels are left out of the gap.", "check_against_measurements": "This method missed its check: for six elements, differences between mean shifts were 0.32 V off, where 0.25 was allowed and predicting no change gives 0.44. That supports a large change's direction, and not its size. The other quantities are unchecked. No measured shift was compared for Ba. No measured shift was compared for Ho.", "limits": "There is no silicon channel, gate metal or fixed charge, and the layer was put at the interface by hand. The potentials have no explicit long-range electrostatics. PET-MAD's energies favour large dipoles more than r²SCAN's do, so it probably exaggerates differences between layers. The slab's free faces can set its gap. The melt's height is fixed by an assumed volume for each oxide, which the added thickness mostly repeats.", "note": "This is one small glass. Its step scatters from glass to glass by 0.6 to 1.2 V, depending on the layer, so only the mean of many is a prediction. A state's shares are as our DFT code divides it among the atoms, and another division would give other shares.", "caution": "Some of these results are doubtful; see the notes after them.", "zero_of_the_shifts": "The blank only adds HfO₂ to HfO₂, which should shift nothing, yet its vacuum step lies 0.26 ± 0.05 V from that of the stack with no layer, for an unknown cause. So the zero of these shifts is unsure by about that much, and those from the blank were mostly more negative than the measured ones.", "threshold_shift_of_all_cells_V": {"mean": -0.553, "standard_error": 0.078, "cells": 128, "mean_from_the_stack_with_no_layer": -0.289}, "r2SCAN": {"vacuum_step_hafnia_less_silica_eV": -1.163, "slab_gap_eV": 4.536, "highest_filled_state_shares": {"Si": 0.0, "O": 0.95, "Hf": 0.04, "Ba": 0.0, "Ho": 0.01}, "lowest_empty_state_shares": {"Si": 0.0, "O": 0.44, "Hf": 0.53, "Ba": 0.0, "Ho": 0.02}, "threshold_shift_V": -0.669, "largest_force_left_eV_per_angstrom": 1.032, "dopants": {"Ba": {"effective_coordination_number": 5.57, "oxygen_bond_angstrom": 2.673, "share_of_its_oxygens_on_Si": 0.55, "share_of_its_oxygens_on_Hf": 0.45}, "Ho": {"effective_coordination_number": 5.08, "oxygen_bond_angstrom": 2.229, "share_of_its_oxygens_on_Si": 0.4, "share_of_its_oxygens_on_Hf": 0.64}}, "Si_O_Si_bridges": 43, "oxygens_on_one_Si": 10, "O_O_bonds": 0}, "structure_from_the_learned_potentials": {"cell_angstrom": [10.5, 10.5, 30.0], "elements": "Si O O O O Si O Si O O O O O O O O Si O O O O Si Si O Si Si Si Si O O O O O O O O O Si O O O Si Si O O O Si O Si Si Si Si O O Si O O O O O O O Si Si O O Si Si O Si O O Hf O O O Hf O O Hf O Hf Hf Hf O O O Hf Hf Hf O O O O O O O O O O O Hf O Hf Hf O O O Hf Hf O Hf O Hf O O O O O Hf Hf O O O O O Hf O O O O Hf Hf O Hf O O O O O O O Hf Hf Ba Ho O Ho O Ba Ho O Ho O O O O O O O Ho Ho O", "tags": "1111100110011010000000000111011101111111110010011001101101101011000000012121111111212112121212121221222211211111112122222122211122122111222212221111111111111111111", "positions_angstrom": [[1.619, 9.541, 11.634], [5.721, 4.148, 11.695], [0.192, 9.411, 12.36], [2.24, 8.078, 11.273], [4.112, 0.233, 10.628], [8.188, 0.898, 7.124], [1.486, 5.811, 5.475], [3.921, 0.636, 12.185], [10.179, 3.519, 11.692], [5.612, 6.841, 7.472], [10.018, 4.666, 8.734], [7.956, 3.095, 10.381], [0.217, 0.751, 17.233], [2.063, 1.444, 8.095], [8.793, 9.032, 10.659], [3.98, 1.221, 6.146], [5.26, 0.381, 6.717], [0.76, 6.857, 7.79], [5.217, 0.581, 8.318], [10.128, 4.132, 6.228], [8.543, 2.496, 7.451], [6.962, 6.324, 8.27], [1.515, 7.2, 6.384], [6.756, 0.891, 6.312], [4.861, 9.972, 9.426], [1.439, 6.68, 11.275], [9.335, 2.338, 10.895], [8.529, 1.678, 13.767], [9.312, 0.175, 6.15], [3.634, 2.143, 12.593], [8.114, 5.155, 11.952], [2.07, 5.707, 12.451], [3.102, 7.544, 6.598], [10.364, 7.022, 11.462], [5.117, 10.463, 13.015], [2.566, 10.312, 12.687], [6.257, 9.404, 10.041], [9.557, 0.124, 16.346], [1.566, 10.381, 10.27], [10.266, 1.613, 9.748], [6.704, 5.465, 9.646], [5.764, 0.221, 14.479], [1.259, 4.335, 6.189], [4.125, 8.691, 8.733], [1.679, 5.76, 9.99], [7.865, 5.227, 7.405], [2.407, 1.551, 6.465], [8.542, 8.087, 13.198], [9.295, 4.403, 12.736], [0.943, 5.465, 8.612], [9.067, 4.085, 7.484], [7.739, 9.152, 9.448], [8.646, 3.36, 13.906], [0.387, 9.993, 8.014], [9.492, 8.357, 11.964], [7.065, 1.169, 14.145], [1.448, 0.438, 5.769], [8.922, 1.376, 12.198], [4.768, 1.039, 15.452], [7.754, 7.709, 8.703], [9.507, 1.088, 14.93], [8.077, 10.421, 8.469], [7.056, 4.445, 10.883], [1.284, 5.671, 13.91], [0.643, 8.482, 5.832], [5.111, 9.277, 6.393], [0.287, 9.986, 6.391], [4.492, 8.036, 7.276], [2.027, 2.975, 5.731], [0.948, 0.635, 9.016], [1.867, 4.512, 7.692], [2.003, 4.369, 14.591], [8.467, 9.727, 22.986], [7.576, 6.437, 16.405], [4.586, 9.72, 24.472], [3.536, 4.462, 19.032], [9.961, 0.95, 20.442], [3.228, 0.906, 18.931], [8.625, 1.052, 19.012], [2.298, 6.171, 19.334], [3.578, 7.868, 18.983], [4.998, 8.044, 20.415], [0.632, 0.965, 24.083], [2.347, 9.53, 18.963], [7.352, 0.978, 22.703], [8.789, 6.221, 20.74], [0.724, 9.898, 20.152], [5.883, 0.973, 24.097], [1.723, 4.534, 16.633], [3.224, 6.211, 22.992], [3.52, 9.674, 20.809], [1.777, 9.713, 24.511], [6.021, 2.713, 20.607], [4.586, 6.214, 24.474], [3.535, 6.209, 20.922], [1.778, 6.21, 24.511], [6.112, 4.391, 18.654], [7.031, 6.226, 24.525], [1.781, 2.712, 24.51], [0.76, 6.132, 20.641], [4.636, 4.47, 22.509], [0.634, 7.964, 24.088], [4.632, 0.968, 22.511], [0.633, 4.463, 24.087], [2.37, 2.766, 19.162], [0.713, 2.54, 20.274], [4.589, 2.722, 24.466], [1.073, 4.446, 18.695], [7.405, 2.745, 19.026], [10.068, 7.953, 20.342], [8.8, 4.409, 18.654], [4.851, 0.963, 20.352], [6.051, 1.074, 18.657], [10.043, 4.465, 20.285], [9.879, 0.977, 22.499], [3.5, 2.675, 20.852], [9.883, 7.972, 22.504], [4.636, 7.963, 22.514], [9.836, 9.727, 24.457], [5.883, 4.473, 24.099], [8.469, 6.226, 22.992], [8.734, 9.682, 20.838], [7.354, 7.975, 22.706], [7.032, 2.724, 24.519], [7.029, 9.724, 24.516], [6.079, 9.803, 20.554], [5.002, 4.512, 20.416], [6.024, 6.288, 20.512], [2.105, 0.963, 22.695], [9.838, 6.221, 24.465], [8.726, 2.842, 20.834], [8.467, 2.727, 22.988], [3.222, 9.714, 22.994], [8.819, 8.153, 18.789], [7.473, 9.805, 18.947], [4.954, 4.244, 15.084], [9.881, 4.475, 22.503], [2.11, 7.962, 22.702], [7.354, 4.48, 22.708], [2.106, 4.462, 22.697], [10.04, 9.171, 15.681], [9.84, 2.723, 24.459], [5.885, 7.97, 24.101], [3.222, 2.715, 22.989], [2.087, 0.728, 15.342], [8.011, 8.292, 15.258], [10.466, 5.368, 16.363], [4.139, 4.105, 13.139], [8.088, 10.123, 16.877], [4.605, 7.614, 16.487], [5.164, 2.852, 16.626], [10.19, 5.378, 13.644], [7.463, 6.325, 18.832], [2.699, 2.809, 17.067], [6.097, 9.248, 15.052], [2.416, 9.218, 16.951], [6.172, 8.204, 18.573], [7.35, 2.853, 16.925], [1.569, 7.047, 14.636], [2.552, 6.184, 17.175], [8.488, 4.497, 16.168], [0.835, 7.686, 16.567], [1.013, 7.795, 18.814]]}, "structure_after_r2SCAN": {"cell_angstrom": [10.5, 10.5, 30.0], "elements": "Si O O O O Si O Si O O O O O O O O Si O O O O Si Si O Si Si Si Si O O O O O O O O O Si O O O Si Si O O O Si O Si Si Si Si O O Si O O O O O O O Si Si O O Si Si O Si O O Hf O O O Hf O O Hf O Hf Hf Hf O O O Hf Hf Hf O O O O O O O O O O O Hf O Hf Hf O O O Hf Hf O Hf O Hf O O O O O Hf Hf O O O O O Hf O O O O Hf Hf O Hf O O O O O O O Hf Hf Ba Ho O Ho O Ba Ho O Ho O O O O O O O Ho Ho O", "tags": "1111100110011010000000000111011101111111110010011001101101101011000000012121111111212112121212121221222211211111112122222122211122122111222212221111111111111111111", "positions_angstrom": [[1.703, 9.507, 11.603], [5.789, 4.174, 11.742], [0.273, 9.37, 12.306], [2.313, 8.044, 11.237], [4.169, 0.273, 10.628], [8.188, 0.898, 7.124], [1.486, 5.811, 5.475], [4.044, 0.586, 12.203], [10.28, 3.653, 11.527], [5.612, 6.841, 7.472], [10.018, 4.666, 8.734], [7.997, 3.141, 10.355], [0.636, 0.854, 16.968], [2.063, 1.444, 8.095], [8.828, 9.038, 10.627], [3.98, 1.221, 6.146], [5.26, 0.381, 6.717], [0.76, 6.857, 7.79], [5.217, 0.581, 8.318], [10.128, 4.132, 6.228], [8.543, 2.496, 7.451], [6.962, 6.324, 8.27], [1.515, 7.2, 6.384], [6.756, 0.891, 6.312], [4.861, 9.972, 9.426], [1.508, 6.639, 11.256], [9.438, 2.44, 10.778], [8.823, 1.688, 13.594], [9.312, 0.175, 6.15], [3.818, 2.089, 12.685], [8.175, 5.204, 11.919], [2.064, 5.599, 12.379], [3.102, 7.544, 6.598], [10.425, 7.003, 11.356], [5.229, 10.392, 13.032], [2.673, 10.276, 12.642], [6.262, 9.399, 10.032], [10.016, 0.18, 16.078], [1.592, 10.397, 10.267], [10.312, 1.691, 9.62], [6.7, 5.475, 9.649], [6.103, 0.222, 14.363], [1.259, 4.335, 6.189], [4.125, 8.691, 8.733], [1.751, 5.766, 9.937], [7.865, 5.227, 7.405], [2.407, 1.551, 6.465], [8.668, 8.029, 13.132], [9.41, 4.47, 12.63], [0.943, 5.465, 8.612], [9.067, 4.085, 7.484], [7.747, 9.151, 9.443], [8.852, 3.356, 13.759], [0.387, 9.993, 8.014], [9.579, 8.333, 11.881], [7.378, 1.087, 13.865], [1.448, 0.438, 5.769], [9.189, 1.409, 12.031], [5.255, 1.177, 15.339], [7.754, 7.709, 8.703], [9.873, 1.112, 14.678], [8.077, 10.421, 8.469], [7.099, 4.476, 10.884], [1.401, 5.584, 13.956], [0.643, 8.482, 5.832], [5.111, 9.277, 6.393], [0.287, 9.986, 6.391], [4.492, 8.036, 7.276], [2.027, 2.975, 5.731], [0.948, 0.635, 9.016], [1.867, 4.512, 7.692], [2.19, 4.166, 14.311], [9.108, 9.822, 22.682], [8.194, 6.429, 16.224], [5.227, 9.815, 24.168], [4.195, 4.52, 18.604], [10.533, 1.043, 20.138], [3.791, 0.999, 18.698], [9.128, 1.121, 18.76], [2.884, 6.254, 19.029], [4.196, 7.966, 18.703], [5.617, 8.14, 20.117], [1.274, 1.061, 23.779], [2.954, 9.616, 18.7], [7.993, 1.073, 22.398], [9.402, 6.313, 20.421], [1.32, 10.026, 19.846], [6.525, 1.068, 23.792], [2.655, 4.582, 16.253], [3.865, 6.306, 22.688], [4.146, 9.761, 20.529], [2.418, 9.808, 24.206], [6.646, 2.82, 20.346], [5.228, 6.31, 24.169], [4.146, 6.252, 20.6], [2.42, 6.306, 24.206], [6.745, 4.513, 18.402], [7.673, 6.322, 24.22], [2.423, 2.807, 24.205], [1.367, 6.216, 20.368], [5.278, 4.566, 22.204], [1.276, 8.059, 23.783], [5.274, 1.063, 22.207], [1.275, 4.558, 23.782], [2.941, 2.874, 18.896], [1.282, 2.631, 19.97], [5.231, 2.818, 24.161], [1.722, 4.572, 18.4], [7.993, 2.85, 18.746], [10.665, 8.035, 20.048], [9.446, 4.498, 18.306], [5.436, 1.087, 20.048], [6.519, 1.329, 18.303], [10.679, 4.556, 19.968], [10.52, 1.073, 22.195], [4.119, 2.829, 20.55], [10.525, 8.067, 22.199], [5.278, 8.058, 22.21], [10.478, 9.822, 24.153], [6.524, 4.568, 23.794], [9.111, 6.322, 22.687], [9.343, 9.75, 20.537], [7.996, 8.07, 22.402], [7.674, 2.819, 24.214], [7.67, 9.819, 24.211], [6.678, 9.937, 20.19], [5.596, 4.608, 20.113], [6.634, 6.387, 20.239], [2.747, 1.058, 22.391], [10.479, 6.316, 24.16], [9.338, 2.956, 20.518], [9.109, 2.822, 22.683], [3.864, 9.809, 22.689], [9.43, 8.236, 18.468], [8.086, 9.838, 18.66], [4.693, 4.423, 15.243], [10.522, 4.57, 22.198], [2.751, 8.057, 22.398], [7.995, 4.575, 22.403], [2.747, 4.558, 22.392], [10.496, 9.203, 15.475], [10.481, 2.818, 24.155], [6.526, 8.066, 23.796], [3.863, 2.81, 22.684], [2.514, 0.878, 15.165], [8.455, 8.333, 15.186], [11.269, 5.388, 15.918], [4.142, 4.091, 13.095], [8.543, 10.209, 16.624], [5.209, 7.506, 16.276], [5.685, 2.873, 16.552], [10.277, 5.402, 13.627], [8.074, 6.385, 18.582], [3.199, 2.767, 16.87], [6.507, 9.286, 14.966], [2.925, 9.337, 16.694], [6.791, 8.241, 18.282], [7.861, 3.004, 16.62], [2.001, 7.02, 14.395], [3.106, 6.374, 16.939], [9.218, 4.562, 15.981], [1.425, 7.766, 16.32], [1.62, 7.891, 18.573]]}, "notes_on_the_results": {"known_limit": "Where our DFT code holds a lanthanide's 4f shell in the core, it uses pslibrary's PAW files with an added f projector. That projector was set by agreement with VASP, so a repeat in VASP isn't wholly independent. "}, "run_times": ["melt and quench of 2 cells with the learned potential PET-MAD, 64 runs (163 atoms): 2,783 to 5,676 s each on 4 vCPUs (AMD EPYC, Intel Xeon).", "r²SCAN relaxation in our DFT code, 128 runs (163 atoms): 131 to 1,271 s each on 16 vCPUs (AMD EPYC, Intel Xeon).", "HSE06 single point in our DFT code, 4 runs (163 atoms): 660 to 1,453 s each on 16 vCPUs (Intel Xeon)."]}